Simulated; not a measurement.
{"guest": "Nb", "face": "Cu(110)", "about": "Nb in place of Cu, from the face inwards. That bears on whether it gathers at the face of a growing film of Cu, or is buried in it.", "method": "Plane-wave PAW DFT in VASP 6.6.1, with its usual datasets at 450 eV. rev-vdW-DF2 made the structures, from the proposals of the learned potential PET-MAD. RPBE, BEEF-vdW and r²SCAN+rVV10 are single points on those, with all lengths scaled to each one's own lattice. The face is an ideal one, in a small cell with no other defect, and energies are electronic unless they say otherwise. The slab is Cu54, 10.1 Å thick with its lowest 18 atoms held, in a cell of 0.55 nm² by 23.7 Å. Its k-mesh is 3×3 for structures and 7×7 for energies, which are extrapolated from a Gaussian smearing of 0.2 eV, and have a dipole correction. The slab's runs have no spin, and each state was tested for a magnet from one start in rev-vdW-DF2. Against rev-vdW-DF2's, lengths are +2.0% in RPBE, +1.6% in BEEF-vdW, -1.0% in r²SCAN+rVV10. The guest is counted from solid Nb, and the atom that it replaces from solid Cu.", "search": "One Cu atom was replaced in each of 4 of its planes. At each site, PET-MAD relaxed 32 starts up to 1.5 Å off the site, and DFT the lowest one or two that stayed within 2.4 Å of it and left the other atoms on theirs. Any structure in which whole planes of the film had slid was set aside, even if lower, since these values are for the unfaulted film. The guest may be lower between the atoms, on top of the face, or where a neighbour has filled the site, none of which is sought here, and nor is any barrier.", "known_errors": ["Our check against measurements, mostly quoted ones, had only lone atoms in pure metals, with no halogen and only two on a lattice site. It added the interstitials' zero-point energies. For the deepest H's energy against the enthalpy of solution in the bulk, in 14 cases (H), rev-vdW-DF2 was off by a mean 0.11 eV (24% of their mean size), and by 21% in the changes between them, which met our mark. The first figure is 42% in RPBE, 52% in BEEF-vdW and 23% in r²SCAN+rVV10. For the face's state against the deepest, beside the enthalpy of segregation, in 15 cases (C, S, Si and H), rev-vdW-DF2 was off by a mean 0.29 eV (23% of their mean size), and by 56% in the changes between them, which missed our mark. The first figure is 25% in RPBE, 25% in BEEF-vdW and 30% in r²SCAN+rVV10. Those on a lattice site were off by 0.70 eV (50%) and 0.75 eV (79%), against measurements that we had marked beforehand as weak.", "In random samples, the differences between a case's states and tops moved by a mean 0.01 eV (1% of their mean size) and at most 0.10 eV, in 174 cases, with two more k-points each way in rev-vdW-DF2. Lone atoms' formation energies then moved by a mean 0.01 eV (1% of their mean size) and at most 0.14 eV, in 171 cases. The Bader charges' grid wasn't tested.", "Our DFT code, a second code with its own datasets, differed on the energies between states and tops by a mean 0.02 eV (1% of their mean size) and at most 0.14 eV, in 122 cases, and in r²SCAN+rVV10 by a mean 0.02 eV (1% of their mean size) and at most 0.15 eV, in 122 cases. It didn't repeat the formation energies.", "On lattice sites, a larger slab moved those differences in rev-vdW-DF2 by a mean 0.11 eV (13% of their mean size) and at most 0.53 eV, in 18 cases, and the formation energies by a mean 0.09 eV (5% of their mean size) and at most 0.59 eV, in 20 cases.", "Between the atoms, a larger slab moved those differences in rev-vdW-DF2 by a mean 0.08 eV (4% of their mean size) and at most 0.37 eV, in 9 cases, and the formation energies by a mean 0.05 eV (4% of their mean size) and at most 0.20 eV, in 9 cases.", "With three times the starts, on the same potential, 1 of 119 states and 1 of 15 tops were new or over 0.05 eV lower."], "sites": [{"site_under_the_outermost_atoms_Å": 0.0, "the_guest_lies": "in the site", "formation_energy_eV": {"rev-vdW-DF2": 1.94, "RPBE": 1.99, "BEEF-vdW": 2.12, "r²SCAN+rVV10": 1.88, "range": "0.24 eV, 12% of their mean size", "signs": "agree"}, "energy_over_that_at_3.7_Å_eV": {"rev-vdW-DF2": 0.76, "RPBE": 0.83, "BEEF-vdW": 0.91, "r²SCAN+rVV10": 0.57, "range": "0.34 eV, 44% of their mean size", "signs": "agree"}, "in_rev-vdW-DF2": {"move_off_the_site_Å": 0.18, "height_over_the_clean_face's_outermost_atoms_Å": 0.18, "nearest_neighbours_Å": {"Cu": [2.59, 2.59, 2.59, 2.59, 2.6, 2.6, 2.6]}, "bader_charge_e": 0.81, "largest_move_of_a_film_atom_Å": 0.05, "it_and_its_neighbours_Å": "Nb 0.00 0.00 0.18; Cu 1.28 1.82 -1.14; Cu -1.28 -1.82 -1.14; Cu 2.14 -0.61 -1.15; Cu -2.14 0.61 -1.14; Cu 0.86 -2.44 0.00; Cu -0.87 2.44 0.00; Cu 0.00 0.00 -2.42"}}, {"site_under_the_outermost_atoms_Å": 1.2, "the_guest_lies": "in the site", "formation_energy_eV": {"rev-vdW-DF2": 1.09, "RPBE": 1.11, "BEEF-vdW": 1.21, "r²SCAN+rVV10": 1.17, "range": "0.12 eV, 10% of their mean size", "signs": "agree"}, "energy_over_that_at_3.7_Å_eV": {"rev-vdW-DF2": -0.08, "RPBE": -0.04, "BEEF-vdW": 0.0, "r²SCAN+rVV10": -0.15, "range": "0.15 eV, of values near zero", "signs": "too near zero to tell"}, "in_rev-vdW-DF2": {"move_off_the_site_Å": 0.13, "height_over_the_clean_face's_outermost_atoms_Å": -1.03, "nearest_neighbours_Å": {"Cu": [2.58, 2.58, 2.58, 2.58, 2.59, 2.59, 2.66, 2.66, 2.66, 2.66, 2.7]}, "bader_charge_e": 0.96, "largest_move_of_a_film_atom_Å": 0.18, "it_and_its_neighbours_Å": "Nb 0.00 0.00 -1.03; Cu 0.86 -2.43 -1.04; Cu -0.86 2.43 -1.04; Cu -1.37 -1.86 0.13; Cu 1.37 1.86 0.13; Cu 2.23 -0.60 0.14; Cu -2.23 0.60 0.14; Cu 2.15 -0.61 -2.46; Cu -2.15 0.61 -2.46; Cu 1.27 1.83 -2.47; Cu -1.28 -1.83 -2.47; Cu 0.00 0.00 -3.72"}}, {"site_under_the_outermost_atoms_Å": 2.5, "the_guest_lies": "in the site", "formation_energy_eV": {"rev-vdW-DF2": 1.02, "RPBE": 0.96, "BEEF-vdW": 1.05, "r²SCAN+rVV10": 1.12, "range": "0.16 eV, 15% of their mean size", "signs": "agree"}, "energy_over_that_at_3.7_Å_eV": {"rev-vdW-DF2": -0.16, "RPBE": -0.2, "BEEF-vdW": -0.16, "r²SCAN+rVV10": -0.19, "range": "0.04 eV, 23% of their mean size", "signs": "agree"}, "in_rev-vdW-DF2": {"move_off_the_site_Å": 0.1, "height_over_the_clean_face's_outermost_atoms_Å": -2.37, "nearest_neighbours_Å": {"Cu": [2.52, 2.59, 2.59, 2.61, 2.61, 2.61, 2.61, 2.63, 2.63, 2.64, 2.64, 2.66]}, "bader_charge_e": 0.99, "largest_move_of_a_film_atom_Å": 0.15, "it_and_its_neighbours_Å": "Nb 0.00 0.00 -2.37; Cu 0.00 0.00 0.15; Cu 0.87 -2.44 -2.46; Cu -0.87 2.44 -2.46; Cu -1.31 -1.85 -1.08; Cu 1.31 1.85 -1.08; Cu 2.18 -0.59 -1.07; Cu -2.18 0.60 -1.07; Cu -1.30 -1.84 -3.74; Cu 2.17 -0.61 -3.74; Cu -2.17 0.61 -3.74; Cu 1.30 1.84 -3.74; Cu 0.00 0.00 -5.03"}}, {"site_under_the_outermost_atoms_Å": 3.7, "the_guest_lies": "in the site", "formation_energy_eV": {"rev-vdW-DF2": 1.17, "RPBE": 1.16, "BEEF-vdW": 1.21, "r²SCAN+rVV10": 1.32, "range": "0.16 eV, 13% of their mean size", "signs": "agree"}, "in_rev-vdW-DF2": {"move_off_the_site_Å": 0.06, "height_over_the_clean_face's_outermost_atoms_Å": -3.68, "nearest_neighbours_Å": {"Cu": [2.58, 2.58, 2.62, 2.62, 2.62, 2.62, 2.62, 2.62, 2.62, 2.62, 2.63, 2.65]}, "bader_charge_e": 0.96, "largest_move_of_a_film_atom_Å": 0.15, "it_and_its_neighbours_Å": "Nb 0.00 0.00 -3.68; Cu 0.87 -2.43 -3.69; Cu -0.87 2.43 -3.69; Cu -1.30 -1.84 -5.01; Cu 1.30 1.84 -5.01; Cu -2.19 0.61 -2.37; Cu 2.19 -0.61 -2.37; Cu 2.18 -0.61 -5.01; Cu -2.18 0.61 -5.01; Cu 1.31 1.85 -2.36; Cu -1.31 -1.85 -2.36; Cu 0.00 0.00 -6.31; Cu 0.00 0.00 -1.03"}}], "run_times": ["rev-vdW-DF2 single points on a crystal at several volumes in VASP, 2 runs (1 atoms): 382 to 406 s each on 16 vCPUs (AMD EPYC).", "RPBE single points on a crystal at several volumes in VASP, 2 runs (1 atoms): 24 to 25 s each on 16 vCPUs (AMD EPYC, Intel Xeon).", "BEEF-vdW single points on a crystal at several volumes in VASP, 2 runs (1 atoms): 333 to 380 s each on 16 vCPUs (AMD EPYC).", "r²SCAN+rVV10 single points on a crystal at several volumes in VASP, 2 runs (1 atoms): 81 to 96 s each on 16 vCPUs (AMD EPYC).", "a search with the learned potential PET-MAD, 5 runs (54 atoms): 34 to 49 s each on 16 vCPUs (AMD EPYC, Intel Xeon).", "rev-vdW-DF2 relaxation of a slab in VASP, with the learned potential PET-MAD choosing the steps, 6 runs (54 atoms): 456 to 746 s each on 16 vCPUs (AMD EPYC, Intel Xeon).", "rev-vdW-DF2 single point on a slab in VASP, with Bader's charges by critic2, 5 runs (54 atoms): 1,049 to 2,849 s each on 16 vCPUs (AMD EPYC, Intel Xeon).", "RPBE, BEEF-vdW and r²SCAN+rVV10 single points on a slab in VASP, 5 runs (54 atoms): 4,369 to 8,672 s each on 16 vCPUs (AMD EPYC, Intel Xeon).", "rev-vdW-DF2 test for spin in VASP, 5 runs (54 atoms): 792 to 7,630 s each on 16 vCPUs (AMD EPYC, Intel Xeon)."]}